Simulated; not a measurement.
{"formula": "Au2InGaSe4", "space_group": "I-4", "property": "optical response and colour of a metal", "method": {"name": "r²SCAN+rVV10", "program": "dft", "known_error": "In our tests on 21 metals, its reflectance near 633 nm missed the measured one by 4 percentage points in the median, but by 19 to 28 in copper, TiN and AuAl₂, and in an earlier test by 38 in VN."}, "notes": ["The spectrum is that of independent particles, without local fields or spin–orbit coupling. The free electrons' damping isn't calculated, but taken as 0.1 eV. The transitions between bands are smeared by 0.1 eV, and their lifetimes, which would smooth peaks and dips, are left out.", "A reflectance is a flat surface's at normal incidence, and the colour is that of its mirror reflection in daylight. They and ε are means over polarisations. The film is free-standing and has that mean ε, and the sunlight is AM1.5G. The sphere is far smaller than the wavelength, and a value for a range is a mean over photon energy. The dip is the lowest clear local minimum from 390 to 750 nm, and its place is only rough.", "r²SCAN+rVV10 puts the filled d bands of Au too high, so any transitions from them begin too low, in a true metal by some tenths of an eV."], "caution": "Some of these results are doubtful; see the notes after them.", "structure": {"cell": {"a": 5.954, "c": 11.577}, "sites": [["Au", "2a", 0, 0, 0], ["Au", "2c", 0, 0.5, 0.25], ["In", "2b", 0, 0, 0.5], ["Ga", "2d", 0, 0.5, 0.75], ["Se", "8g", 0.2359, 0.2607, 0.8687]], "relaxed_in": "r²SCAN+rVV10", "starting_structure": "a calculated one from the Alexandria database"}, "values": {"unscreened_plasma_energy_of_free_electrons_eV": null, "polarisation_of_plasmon_and_onset": "none, as they are those of the mean ε", "lowest_plasmon_eV": null, "interband_onset_eV": null, "reflectance_percent": {"450 nm": 28, "550 nm": 30, "633 nm": 36, "650 nm": 36}, "permittivity_at_633_nm": {"ε1": 8.7, "ε2": 9.4}, "dip_in_reflectance": {"wavelength_nm": 480, "reflectance_percent": 25}, "interband_ε2": {"0.5 eV": 4.4, "0.75 eV": 4.2, "1 eV": 4.1, "1.25 eV": 4.4, "1.5 eV": 5.1, "2 eV": 9.2, "3 eV": 6.9, "5 eV": 7.0}, "colour_CIELAB": {"L*": 62, "a*": 6, "b*": 5, "C*": 7}, "sunlight_absorbed_by_an_opaque_piece_percent": 68, "daylight_through_a_10_nm_film_percent": 49, "width_of_hyperbolic_range_eV": 0.0, "absorption_of_a_small_sphere_in_water_um2_per_um3": {"400 to 700 nm": 11, "700 to 1350 nm": 2.9}, "mean_interband_ε2_from_800_to_2500_nm": 4.4}, "ground_state": {"method": "r²SCAN+rVV10", "program": "dft", "energy_above_hull_meV_per_atom": 114, "magnetic_order": "none"}, "notes_on_the_results": {"notes": ["In this method it is a semimetal, whose few free carriers depend on how the Fermi level is smeared. Their plasma energy comes out about 0.2 eV, which is too rough to count as a value, and the plasmon gets none either.", "Up to 8 eV, the mean ε₂ of the transitions between bands has local peaks of 9.4 at 2.0 eV, 7.6 at 3.4 eV, 8.7 at 4.6 eV and 8.3 at 5.7 eV. It is already over 1 at 0.3 eV, the lowest energy that is looked at, so no onset is given.", "Between 0.5 and 5 eV, a small sphere of it in water absorbs with its most prominent peak at 2.38 eV, where its cross-section for each volume is 12 μm² per μm³ and ε is 6.0 + 6.8i for the polarisation that absorbs most. By 5 eV that cross-section has risen further, to 35. The sphere's plasmon needs ε₁ near −3.5 and a small ε₂.", "From 6.86 eV to 7.12 eV, ε₁ is negative for one polarisation and positive for another. But to count as hyperbolic it has to be larger in size than ε₂ in both, and no such range is 0.05 eV wide. Within that stretch it comes nearest at 7.00 eV, where ε is 0.65 + 7.9i across c and −0.34 + 7.1i along c.", "The remaining notes are on the crystal's structure and ground state.", "The ground state's bands, in r²SCAN+rVV10, touch or overlap only slightly, and that functional can close a real gap."]}, "run_times": {"this_property": ["r²SCAN+rVV10 single point with independent-particle optics (8 atoms, 144 k-points, 36-point k-mesh for the optics, 121 bands, k·p interpolation between the k-points): 60 s on 4 vCPUs (AMD EPYC)."]}}